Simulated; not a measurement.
{"formula": "RbLiF2", "space_group": "C2/c", "property": "lattice thermal conductivity", "of": {"temperature_K": 300}, "method": {"name": "the phonons' Boltzmann equation with three-phonon, four-phonon and isotope scattering, and wave-like tunnelling between branches, on forces from r²SCAN", "program": "The DFT code, phono3py 4.13 and FourPhonon 1.3, with our own scripts for the force constants", "known_error": "In our tests near 300 K, some in PBEsol, crystals that were too anharmonic for this method or had imaginary modes came out at 0.3 to 4 times the measured value."}, "notes": ["An element's sites are numbered in the order in which the structure lists them.", "Wavevectors q are in the reciprocal axes of the conventional cell.", "The remaining notes are on the crystal's structure and ground state.", "The gap of a halide in r²SCAN is typically 25 to 35% too narrow, by our tests."], "caution": "Some of these results are doubtful; see the notes after them.", "structure": {"cell": {"a": 5.784, "b": 11.101, "c": 7.797, "beta": 96.1}, "sites": [["Rb", "8f", 0.2322, 0.0909, 0.4319], ["Li", "8f", 0.2429, 0.1982, 0.8608], ["F", "4e", 0, 0.3139, 0.25], ["F", "4e", 0, 0.8862, 0.25], ["F", "8f", 0.2096, 0.3607, 0.9159]], "relaxed_in": "r²SCAN", "starting_structure": "a calculated one from the Materials Project"}, "values": {"conductivity_W_per_m_K": null}, "ground_state": {"method": "r²SCAN", "program": "dft", "energy_above_hull_meV_per_atom": 4, "magnetic_order": "none"}, "notes_on_the_results": {"notes": ["The conductivity isn't settled, since at 300 K the calculated widths of its phonons are on average 8.9% of their frequencies, and we trust this perturbation theory only up to 8%. The fitted force constants give no imaginary phonon.", "The solution itself came to 0.88 W/(m K), as a mean over directions. That and the figures below may be far off, and count as no values. In our tests, crystals that were too anharmonic mostly came out at 0.4 to 0.9 times their measured conductivities, but CuI at 4 times. The force constants were fitted to the forces in 86 randomly displaced supercells, with Born charges found by perturbation theory with r²SCAN.", "By direction, the solution came to 0.98 W/(m K) along a, 0.67 along b and 1.02 along c, and its principal values are 0.67, 0.85 and 1.12. The lowest lies along b.", "The heat capacity is 2.28 MJ/(m³ K). In displacements as large as classical thermal motion's, the cubic forces are 26% of the harmonic ones. The strongest bonds set that figure, which says little of a loosely held atom. Over all the modes, most of which carry little heat, the phonons' widths are on average 8.9% of their frequencies. Four-phonon collisions make 19% of the scattering of those that carry the heat.", "Half of the heat is carried by phonons below 48 cm⁻¹, and nine tenths below 301, in a spectrum that reaches 633 and whose widest gap runs from 366 to 429. Half is carried by free paths of over 2.7 nm, in modes that hold 1.7% of the heat capacity. Half is carried by phonons that are faster than 1.8 km/s, and half by those that live longer than 1.5 ps. These medians follow whichever modes still carry the heat, so more scattering can raise them.", "By frequency, in steps of 50 cm⁻¹ from zero, the shares of the heat are 51, 15, 4, 5, 8, 6, 5 and 1%, with 4% above 400. By branch, counted from the lowest at each wavevector, the first 6 carry 22, 16, 19, 1, 1 and 1%, and the other 42 together 39%.", "These are the 8 modes with the largest shares of the heat on this mesh of 350 wavevectors, each with its number of equivalent wavevectors, its frequency, speed and lifetime, and their joint share: branch 3 at q = (0, 1/5, 0), ×2, 24 cm⁻¹, 4.0 km/s, 11 ps, 4.0%; branch 3 at q = (0, 1/5, 1/5), ×4, 41 cm⁻¹, 3.6 km/s, 2.9 ps, 2.3%; branch 1 at q = (1/7, 1/5, 0), ×4, 21 cm⁻¹, 2.0 km/s, 8.6 ps, 2.1%; branch 3 at q = (1/7, 0, 0), ×2, 35 cm⁻¹, 3.9 km/s, 3.7 ps, 2.0%; branch 3 at q = (1/7, 1/5, 0), ×4, 38 cm⁻¹, 3.4 km/s, 2.8 ps, 1.9%; branch 3 at q = (0, 0, 1/5), ×2, 37 cm⁻¹, 4.0 km/s, 3.0 ps, 1.8%; branch 1 at q = (0, 1/5, 0), ×2, 10 cm⁻¹, 1.7 km/s, 27 ps, 1.8%; branch 1 at q = (0, 1/5, 1/5), ×4, 21 cm⁻¹, 2.0 km/s, 6.3 ps, 1.5%. The modes nearest Γ also stand for the longer waves that the mesh misses, so their shares, and those of the lowest frequencies, depend on the mesh. The four-phonon rates are sampled at random, so the lifetime and share of a mode that is scattered mostly that way can be far off.", "It would be 17% higher without four-phonon scattering, 1% higher with one isotope of each element, and the same by relaxation times, which treat every collision as resisting the flow. Tunnelling between modes gives 41% of it, or 0.36 W/(m K), which is left out of the shares of the heat above. Our own correction for the longest sound waves, which phono3py's mesh samples poorly, gives 7% of the conductivity. In grains of 100 nm, whose walls scatter every phonon, it is 0.84 W/(m K), or 95% as much. That includes 0.36 W/(m K) of tunnelling, which was calculated again with the walls' scattering added to the modes' widths. Of the heat in those grains, tunnelling aside, half is carried below 51 cm⁻¹ and nine tenths below 306, and the lowest three branches carry 54%. With tunnelling, the conductivity within such a grain is 0.95 W/(m K) along a, 0.62 along b and 0.99 along c. Tunnelling isn't calculated again for the mean values without four-phonon scattering and with one isotope of each element, but is held at 0.36 W/(m K).", "By the fitted force constants, the lowest optical mode at Γ is 60 cm⁻¹, moving the atoms mostly along b, with 93% of its kinetic energy on Rb; and the lowest mode of the waves that double the cell, at q = (0, 0, 1/2), is 40 cm⁻¹, moving the atoms mostly along b, with 71% of its kinetic energy on Rb and 24% on F (12% on F3). A mode can be low because its atoms are heavy, so these shares needn't show which atom is held most loosely.", "At 300 K its phonons are strongly damped. Heat then also shifts their frequencies, which is left out, and can change the value by a third or more.", "A separate calculation of its harmonic spectrum, by frozen waves, found no imaginary mode at its own wavevectors."]}, "run_times": {"this_property": ["Drawing of randomly displaced supercells: 3 s on 4 vCPUs (AMD EPYC).", "r²SCAN single point, 62 runs: from 6 s (80 atoms, 4 k-points) to 13 s (80 atoms, 6 k-points) on 16 vCPUs (AMD EPYC), summing to 8.8 min.", "r²SCAN single point, 28 runs: from 14 s (48 atoms, 4 k-points) to 20 s (64 atoms, 4 k-points) on 4 vCPUs (AMD EPYC), summing to 8.2 min.", "r²SCAN DFPT permittivity and Born charges with their ground state (16 atoms, 45 k-points, further k-points of its own for the field's response): 10 s on 16 vCPUs (AMD EPYC).", "phono3py and FourPhonon, phonon Boltzmann transport with three-phonon scattering and randomly sampled four-phonon processes, after a fit of force constants to given forces (16 atoms, 350 three-phonon q-points): 3.8 min on 16 vCPUs (AMD EPYC).", "Together these used 3.9 vCPU-hours."]}}